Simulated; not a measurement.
{"formula": "NiSe2", "space_group": "P-3m1", "property": "optical response and colour of a metal", "method": {"name": "r²SCAN+rVV10", "program": "dft", "known_error": "In our tests on 21 metals, its reflectance near 633 nm missed the measured one by 4 percentage points in the median, but by 19 to 28 in copper, TiN and AuAl₂, and in an earlier test by 38 in VN."}, "notes": ["The spectrum is that of independent particles, without local fields or spin–orbit coupling. The free electrons' damping isn't calculated, but taken as 0.1 eV. The transitions between bands are smeared by 0.1 eV, and their lifetimes, which would smooth peaks and dips, are left out.", "A reflectance is a flat surface's at normal incidence, and the colour is that of its mirror reflection in daylight. They and ε are means over polarisations. The film is free-standing and has that mean ε, and the sunlight is AM1.5G. The sphere is far smaller than the wavelength, and a value for a range is a mean over photon energy.", "Local fields would change ε most for light polarised perpendicular to its layers.", "The lowest plasmon is taken as the first energy at which ε₁ rises through zero with an ε₂ under 2, or under 5 if that zero is sharp. The strongest peak of energy loss can lie far higher."], "caution": "The crystal's structure or ground state is in some doubt; see the notes after the results.", "structure": {"cell": {"a": 3.545, "c": 4.973}, "sites": [["Ni", "1a", 0, 0, 0], ["Se", "2d", "1/3", "2/3", 0.2454]], "relaxed_in": "r²SCAN+rVV10", "starting_structure": "a calculated one from the Alexandria database"}, "values": {"unscreened_plasma_energy_of_free_electrons_eV": 4.44, "least_unscreened_plasma_energy_over_polarisations_eV": 4.34, "polarisation_of_plasmon_and_onset": "none, as they are those of the mean ε", "lowest_plasmon_eV": 6.08, "interband_onset_eV": null, "reflectance_percent": {"450 nm": 62, "550 nm": 65, "633 nm": 62, "650 nm": 62}, "permittivity_at_633_nm": {"ε1": -6.0, "ε2": 24}, "interband_ε2": {"0.5 eV": 37, "0.75 eV": 40, "1 eV": 32, "1.25 eV": 34, "1.5 eV": 29, "2 eV": 24, "3 eV": 7.7, "5 eV": 4.6}, "plasmonic_quality_−ε1/ε2_at_633_nm": 0.25, "colour_CIELAB": {"L*": 84, "a*": -4, "b*": 2, "C*": 4}, "sunlight_absorbed_by_an_opaque_piece_percent": 37, "daylight_through_a_10_nm_film_percent": 20, "width_of_hyperbolic_range_eV": 0.0, "absorption_of_a_small_sphere_in_water_um2_per_um3": {"400 to 700 nm": 19, "700 to 1350 nm": 4.6}, "mean_interband_ε2_from_800_to_2500_nm": 35}, "ground_state": {"method": "r²SCAN+rVV10", "program": "dft", "energy_above_hull_meV_per_atom": 5, "magnetic_order": "none"}, "notes_on_the_results": {"notes": ["The free electrons' plasma energy is 4.44 eV (4.5 across c and 4.3 along c). The mean ε₁ first rises through zero at 1.08 eV, but with an ε₂ of 32 that is too damped to count as a plasmon. The lowest zero that is sharp, or has little loss, is the plasmon at 6.08 eV. By axis, the lowest plasmons are: none under 8 eV (a zero at 1.06 eV is too damped) across c and 6.47 eV (a zero at 1.11 eV is too damped) along c.", "Up to 8 eV, the mean ε₂ of the transitions between bands has local peaks of 41 at 0.7 eV and 9.4 at 3.7 eV. It is already over 1 at 0.3 eV, the lowest energy that is looked at, so no onset is given. A clear window, in which it stays under 1 just above the plasmon, is looked for only where the plasmon lies under 5 eV.", "At 633 nm, by axis, ε is −9.4 + 24i across c and 0.81 + 25i along c. Depending on the polarisation, it reflects 65% across c and 57% along c, a contrast of 8 points.", "Between 0.5 and 5 eV, a small sphere of it in water absorbs with its most prominent peak at 4.20 eV, where its cross-section for each volume is 90 μm² per μm³ and ε is −2.3 + 4.0i for the polarisation that absorbs most. The sphere's plasmon needs ε₁ near −3.5 and a small ε₂.", "From 5.36 eV to 6.47 eV, ε₁ is negative for one polarisation and positive for another, and that is the widest of several such stretches. But to count as hyperbolic it has to be larger in size than ε₂ in both, and no such range is 0.05 eV wide. Within that stretch it comes nearest at 6.16 eV, where ε is 1.4 + 1.8i across c and −1.3 + 1.7i along c.", "The remaining notes are on the crystal's structure and ground state.", "The crystal's relaxation began in space group C2/m with 3 atoms in the primitive cell, and ended within 0.03 Å of the higher symmetry of space group P-3m1.", "The crystal lies 5 meV per atom above another structure of this formula, a measured one (COD 1537617) in space group Pa-3."]}, "run_times": {"this_property": ["r²SCAN+rVV10 single point with independent-particle optics (3 atoms, 1,120 k-points, 560-point k-mesh for the optics, 49 bands, k·p interpolation between the k-points): 46 s on 4 vCPUs (Intel Xeon)."]}}